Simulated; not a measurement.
{"formula": "CsCePdTe3", "space_group": "Cmcm", "property": "relaxed structure and formation energy", "method": {"name": "r²SCAN+rVV10", "program": "dft", "known_error": "On compounds with a large volume per atom in our tests, it missed measured formation enthalpies by 0.06 eV per atom and volumes by 1.7% on average. Its competing phases and elements may have used any of our builds. Put on one zero, their energies agreed within 0.13 meV per atom in nine of ten, but about one magnetic run in fifty ended in another state."}, "notes": ["The values with spin–orbit coupling rest on a further run, with no atom moved. All the others leave it out.", "The hull is built from a list of measured and predicted phases of these elements, in the same method. Most of those were relaxed by a learned potential and then loosely by DFT, which in a few left the potential's cell as it was.", "In our tests the cohesive energies of 22 transition metals missed by 0.4 eV per atom on average, and a compound carries its elements' errors in proportion.", "The states at the Fermi level are averaged over about 0.1 eV.", "A label such as Te1 counts that element's sites, in the structure's order.", "Our list of phases has no other structure of this formula, so none was compared.", "r²SCAN leaves the 4f electron of trivalent Ce at the Fermi level, which can make an insulator a metal. A partly filled 4f shell has several states in r²SCAN, and a calculation can end in one that is up to 0.1 eV per atom above the lowest."], "values": {"formation_energy_eV_per_atom": -1.14, "energy_above_hull_meV_per_atom": 104, "cohesive_energy_eV_per_atom": 3.99, "band_gap_eV": 0.0, "states_at_fermi_level_per_eV_per_atom": 0.6, "unenhanced_sommerfeld_coefficient_mJ_per_K2_per_mol_of_atoms": 1.41, "density_g_per_cm3": 6.1, "volume_Å3_per_atom": 34.59, "magnetic_order": "none", "formation_energy_with_spin_orbit_eV_per_atom": -1.142, "band_gap_with_spin_orbit_eV": 0.0, "states_at_fermi_level_with_spin_orbit_per_eV_per_atom": 0.6, "dimensions_of_bonding": 3, "is_polar": false, "nearest_neighbours_Å": {"Pd–Te": 2.66, "Ce–Te": 3.06, "Cs–Te": 3.78}, "neighbours": {"Cs": "8 Te (6 at 3.78 and 2 at 4.09 Å)", "Ce": "6 Te (2 at 3.06 and 4 at 3.09 Å) and 4 Pd at 3.58 Å [CeTe₆ octahedron, angles 86 to 94°]", "Pd": "4 Te (2 at 2.66 and 2 at 2.72 Å) and 4 Ce at 3.58 Å [PdTe₄ tetrahedron, angles 104 to 112°]", "Te1": "2 Pd at 2.66 Å (104° apart), 2 Ce at 3.06 Å and 2 Cs at 3.78 Å", "Te2": "1 Pd at 2.72 Å, 2 Ce at 3.09 Å and 3 Cs (2 at 3.78 and 1 at 4.09 Å)"}, "lowest_mixture_of_other_formulas": [{"formula": "CsCeTe2", "space_group": "R-3m", "share_of_atoms": 0.667, "formation_energy_eV_per_atom": -1.679, "structure_is_by_analogy": true}, {"formula": "Pd3Te2", "space_group": "R32", "share_of_atoms": 0.208, "formation_energy_eV_per_atom": -0.389, "structure_is_from": "OQMD"}, {"formula": "PdTe2", "space_group": "P-3m1", "share_of_atoms": 0.125, "formation_energy_eV_per_atom": -0.349, "structure_is_from": "the Materials Project"}], "energy_above_that_mixture_meV_per_atom": 104}, "structure": {"cell": {"a": 4.195, "b": 17.355, "c": 11.403}, "sites": [["Cs", "4c", 0, 0.255, 0.25], ["Ce", "4a", 0, 0, 0], ["Pd", "4c", 0, 0.5309, 0.25], ["Te", "4c", 0, 0.9364, 0.25], ["Te", "8f", 0, 0.3754, 0.5584]], "relaxed_in": "r²SCAN+rVV10", "before_relaxation": {"source": "a calculated one from the Alexandria database", "space_group": "Cmcm", "cell": {"a": 4.303, "b": 17.978, "c": 11.32}, "sites": [["Cs", "4c", 0, 0.2517, 0.25], ["Ce", "4a", 0, 0, 0], ["Pd", "4c", 0, 0.5223, 0.25], ["Te", "4c", 0, 0.931, 0.25], ["Te", "8f", 0, 0.382, 0.5638]]}}, "notes_on_the_results": {"notes": ["DFT reaches this structure both by itself and after a learned potential has taken the relaxation's first steps. No distortion of lower symmetry was looked for, except any that an order of spins or orbitals brings, so the crystal may be unstable against one.", "Through its 6 Te, Ce shares edges with 2 Ce and 4 Pd, and corners with 2 Ce (Ce–Te–Ce 138°). Through its 4 Te, Pd shares edges with 4 Ce, and corners with 2 Pd (Pd–Te–Pd 104°). That count leaves out Cs.", "The formation energy is relative to bcc Cs, fcc Ce, fcc Pd (ferromagnetic in r²SCAN+rVV10, unlike the real metal; the moments lower that metal by about 10 meV per Pd atom) and trigonal Te.", "No lower state came from starting with parallel or opposed spins. The first, coarse run had moments, which died in the relaxation."]}, "run_times": {"relaxation_and_ground_state": ["The learned potential PET-MAD, first guess at the structure, which DFT may not use (12 atoms): 9 s on 4 vCPUs (AMD EPYC).", "r²SCAN+rVV10 single point, 3 runs (12 atoms): from 16 s (24 k-points, spin-polarised) to 27 s (120 k-points, light settings) on 4 vCPUs, summing to 60 s.", "r²SCAN+rVV10 single point, 10 runs: from 8 s (12 atoms, 144 k-points, light settings) to 85 s (24 atoms, 72 k-points, spin-polarised, light settings) on 16 vCPUs, summing to 5.2 min.", "r²SCAN+rVV10 relaxation, 4 runs (12 atoms, spin-polarised): from 25 s (40 k-points, 6 steps) to 52 s (120 k-points, 8 steps) on 16 vCPUs, summing to 2.5 min.", "r²SCAN+rVV10 single point with band energies (12 atoms, 120 k-points, bands at 118 k-points): 30 s on 16 vCPUs (Intel Xeon).", "r²SCAN+rVV10 single point with density of states (12 atoms, 81 k-points, 648-point k-mesh for the density of states): 48 s on 16 vCPUs (Intel Xeon).", "r²SCAN+rVV10+SOC single point with density of states (12 atoms, 81 k-points, 648-point k-mesh for the density of states): 1.7 min on 16 vCPUs (AMD EPYC).", "Together these used 2.9 vCPU-hours."]}}